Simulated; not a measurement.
{"formula": "La6NiIn2", "space_group": "P-62m", "property": "Bader charges", "method": {"name": "r²SCAN, with Bader's analysis of the density", "program": "our DFT code", "known_error": "In our tests on over 100 crystals, our DFT code's and VASP's mean charges of an element differed by 0.01 e in the median, and by about 0.3 e at most, in perchlorates, where our DFT code's match a calculation with all the electrons."}, "notes": ["Sites are numbered by element in the order of the structure's list, and are given only where an element's atoms differ by 0.05 e or more.", "A Bader charge is not an oxidation state: in a salt it's usually smaller, and in an alloy it also counts how the atoms share the space.", "Our own script averages the atoms' charges, and gives any maximum of the density on a bond between two like atoms of a non-metal or metalloid to those atoms.", "The remaining notes are on the crystal's structure and ground state.", "r²SCAN can give a metal moments that are too large, or that the real one lacks, and can choose the wrong order."], "caution": "Some of these results are doubtful; see the notes after them.", "structure": {"cell": {"a": 9.169, "c": 3.906}, "sites": [["La", "3f", 0.4058, 0, 0], ["La", "3g", 0.7691, 0, 0.5], ["Ni", "1a", 0, 0, 0], ["In", "2d", "1/3", "2/3", 0.5]], "relaxed_in": "r²SCAN", "starting_structure": "a calculated one from the Alexandria database"}, "values": {"mean_charges_e": null}, "ground_state": {"method": "r²SCAN", "program": "our DFT code", "energy_above_hull_meV_per_atom": 36, "magnetic_order": "ferrimagnetic", "kind_of_order_is_decided_in_this_method": false}, "notes_on_the_results": {"notes": ["A run for this analysis departs from the ground state's: a moment differs by 0.23 μB. So one of the two isn't converged, or they are in different states. For that reason its figures, which follow, don't count as the crystal's values.", "Bader charges, in e, as each element's mean: La +0.80, Ni −1.71 and In −1.55.", "Where an element's atoms differ, their charges by site are: La1 +0.86 and La2 +0.75.", "The atoms' regions have mean volumes, in Å³, of: La 29.8, Ni 25.8 and In 39.8.", "The remaining notes are on the crystal's structure and ground state.", "The magnetic order is undecided, since the lowest states are too close to rank with confidence.", "In its magnetic order, a distortion shifts atoms by up to 0.04 Å, which is averaged out in the structure that is given."]}, "run_times": {"this_property": ["Our DFT code, r²SCAN single point with Bader charges, 2 runs (18 atoms, 234 k-points, spin-polarised): 13 to 24 min each on 16 vCPUs."]}}